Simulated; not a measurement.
{"formula": "Zr3PS3", "space_group": "I4_132", "property": "relaxed structure and formation energy", "method": {"name": "r²SCAN", "program": "dft", "known_error": "On compounds other than oxides and halides in our tests, it missed measured formation enthalpies by 0.06 eV per atom and volumes by 1.6% on average. Its competing phases and elements may have used any of our builds. Put on one zero, their energies agreed within 0.13 meV per atom in nine of ten, but about one magnetic run in fifty ended in another state."}, "notes": ["A learned potential took the relaxation's first steps, and DFT finished it. No distortion of lower symmetry was looked for, except any that an order of spins or orbitals brings, so the crystal may be unstable against one.", "The hull is built from a list of measured and predicted phases of these elements, in the same method. Most of those were relaxed by a learned potential and then loosely by DFT, which in a few left the potential's cell as it was.", "In our tests the cohesive energies of 22 transition metals missed by 0.4 eV per atom on average, and a compound carries its elements' errors in proportion.", "Our list of phases has no other structure of this formula, so none was compared."], "caution": "Some of these results are doubtful; see the notes after them.", "structure": {"cell": {"a": 10.423}, "sites": [["Zr", "24g", 0.125, 0.12, 0.37], ["P", "8a", 0.125, 0.125, 0.125], ["S", "24h", 0.125, 0.3762, 0.8738]], "relaxed_in": "r²SCAN", "before_relaxation": {"source": "a calculated one from the Alexandria database", "space_group": "I4_132", "cell": {"a": 10.45}, "sites": [["Zr", "24g", 0.125, 0.1201, 0.3701], ["P", "8a", 0.125, 0.125, 0.125], ["S", "24h", 0.125, 0.3769, 0.8731]]}}, "values": {"formation_energy_eV_per_atom": -1.786, "energy_above_hull_meV_per_atom": 0, "cohesive_energy_eV_per_atom": 5.97, "band_gap_eV": 0.12, "gap_is_direct": false, "least_direct_gap_eV": 0.38, "density_g_per_cm3": 4.7, "volume_Å3_per_atom": 20.22, "magnetic_order": "none", "dimensions_of_bonding": 3, "is_polar": false, "nearest_neighbours_Å": {"Zr–P": 2.55, "Zr–S": 2.62}, "neighbours": {"Zr": "2 P at 2.55 Å and 4 S (2 at 2.62 and 2 at 2.66 Å) [ZrP₂S₄ octahedron]", "P": "6 Zr at 2.55 Å", "S": "4 Zr (2 at 2.62 and 2 at 2.66 Å)"}, "shortest_distances_of_other_pairs_Å": {"Zr–Zr": 3.54}, "lowest_mixture_of_other_formulas": [{"formula": "Zr2S3", "space_group": "C2/m", "share_of_atoms": 0.714, "formation_energy_eV_per_atom": -1.866, "structure_is_by_analogy": true}, {"formula": "ZrP", "space_group": "P6_3/mmc", "share_of_atoms": 0.286, "formation_energy_eV_per_atom": -1.557, "structure_is_from": "the Materials Project"}], "energy_above_that_mixture_meV_per_atom": -8}, "notes_on_the_results": {"notes": ["With a gap as narrow as this crystal's, r²SCAN can put the wrong valley lowest, as it does in Ge.", "Through its 2 P and 4 S, Zr shares edges with 9 Zr, and corners with 4 Zr (Zr–P/S–Zr 178°).", "The formation energy is relative to ω-Zr (lower in r²SCAN than its usual form), black P (measured enthalpies usually start from red P or else from white P, which lies higher) and orthorhombic S₈.", "No moments survive from a start with parallel spins.", "The band gap is indirect, from a point near k = (0.33, 0, 0) to a point near k = (0.61, 0.39, 0). At their nearest, the two edges' k-points lie 0.29 Å⁻¹ apart. The least direct gap lies at a point near k = (0.33, 0.33, 0.33). Here k is in the reciprocal axes of the conventional cell.", "In r²SCAN, a gap as narrow as this crystal's is often half the real one, or less."]}, "run_times": {"relaxation_and_ground_state": ["The learned potential PET-MAD, first guess at the structure, which DFT may not use (28 atoms): 15 s on 4 vCPUs (AMD EPYC).", "r²SCAN single point, 4 runs (28 atoms): from 10 s (3×3×3 k-mesh, light settings) to 23 s (3×3×3 k-mesh, spin-polarised) on 4 vCPUs (AMD EPYC), summing to 71 s.", "r²SCAN relaxation (28 atoms, 32 k-points, 5 steps): 12 s on 16 vCPUs (AMD EPYC).", "r²SCAN single point with band energies, 2 runs (28 atoms, 4×4×4 k-mesh): 17 s (bands at 20 k-points) and 23 s (bands at 22 k-points) on 16 vCPUs.", "r²SCAN single point with band energies (28 atoms, 4×4×4 k-mesh, bands at 6 k-points): 33 s on 4 vCPUs (AMD EPYC).", "Together these used 22 vCPU-minutes."]}}